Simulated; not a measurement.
{"formula": "Ni2Ir", "space_group": "I4/mmm", "property": "relaxed structure and formation energy", "method": {"name": "r²SCAN", "program": "dft", "known_error": "On magnetic metals in our tests, it missed measured formation enthalpies by 0.08 eV per atom and volumes by 2% on average. Its competing phases and elements may have used any of our builds. Put on one zero, their energies agreed within 0.13 meV per atom in nine of ten, but about one magnetic run in fifty ended in another state."}, "notes": ["A learned potential took the relaxation's first steps, and DFT finished it. No distortion of lower symmetry was looked for, except any that an order of spins or orbitals brings, so the crystal may be unstable against one.", "The values with spin–orbit coupling rest on a further run, with no atom moved and the spins started along c. All the others leave it out.", "The hull is built from a list of measured and predicted phases of these elements, in the same method. Most of those were relaxed by a learned potential and then loosely by DFT, which in a few left the potential's cell as it was.", "In our tests the cohesive energies of 22 transition metals missed by 0.4 eV per atom on average, and a compound carries its elements' errors in proportion.", "The states at the Fermi level are averaged over about 0.1 eV.", "The formation energy is relative to ferromagnetic fcc Ni and fcc Ir.", "r²SCAN can give a metal moments that are too large, or that the real one lacks, and can choose the wrong order."], "structure": {"cell": {"a": 2.609, "c": 10.603}, "sites": [["Ni", "4e", 0, 0, 0.3297], ["Ir", "2a", 0, 0, 0]], "relaxed_in": "r²SCAN", "before_relaxation": {"source": "a calculated one from the Alexandria database", "space_group": "I4/mmm", "cell": {"a": 2.651, "c": 10.424}, "sites": [["Ni", "4e", 0, 0, 0.3303], ["Ir", "2a", 0, 0, 0]]}}, "values": {"formation_energy_eV_per_atom": 0.059, "energy_above_hull_meV_per_atom": 73, "cohesive_energy_eV_per_atom": 5.42, "band_gap_eV": 0.0, "states_at_fermi_level_per_eV_per_atom": 1.01, "unenhanced_sommerfeld_coefficient_mJ_per_K2_per_mol_of_atoms": 2.39, "density_g_per_cm3": 14.24, "volume_Å3_per_atom": 12.03, "magnetic_order": "ferromagnetic", "kind_of_order_is_decided_in_this_method": true, "net_moment_μB_per_formula_unit": 2.28, "formation_energy_with_spin_orbit_eV_per_atom": 0.05, "band_gap_with_spin_orbit_eV": 0.0, "states_at_fermi_level_with_spin_orbit_per_eV_per_atom": 1.1, "dimensions_of_bonding": 3, "is_polar": false, "nearest_neighbours_Å": {"Ni–Ni": 2.5, "Ni–Ir": 2.58}, "neighbours": {"Ni": "8 Ni (4 at 2.50 and 4 at 2.61 Å) and 4 Ir at 2.58 Å [cuboctahedron]", "Ir": "8 Ni at 2.58 Å and 4 Ir at 2.61 Å [cuboctahedron]"}, "lowest_mixture_of_other_formulas": [{"formula": "NiIr", "space_group": "I4_1/amd", "share_of_atoms": 0.667, "formation_energy_eV_per_atom": -0.021, "structure_is_from": "Alexandria"}, {"formula": "Ni", "share_of_atoms": 0.333}], "energy_above_that_mixture_meV_per_atom": 73}, "notes_on_the_results": {"notes": ["Another structure of this formula, one from Alexandria in space group Cmcm, lies 26 meV per atom below the crystal. That structure has a formation energy of 0.033 eV per atom and 11.9 Å³ per atom, and is listed with 6 atoms in its primitive cell. On its own mesh of k-points, that structure's gap is zero in r²SCAN."]}, "run_times": {"relaxation_and_ground_state": ["The learned potential PET-OMat, first guess at the structure, which DFT may not use (3 atoms): 9 s on 4 vCPUs (AMD EPYC).", "r²SCAN single point, 16 runs: from 7 s (3 atoms, 1,125 k-points, light settings) to 42 s (12 atoms, 256 k-points, spin-polarised, light settings) on 4 vCPUs, summing to 5.4 min.", "r²SCAN single point (12 atoms, 1,600 k-points, spin-polarised): 28 s on 16 vCPUs (AMD EPYC).", "r²SCAN relaxation, 2 runs (3 atoms, 1,125 k-points, 6 steps): 11 s and 22 s (spin-polarised) on 4 vCPUs.", "r²SCAN relaxation, 6 runs: from 9 s (6 atoms, 512 k-points, spin-polarised, 7 steps) to 48 s (12 atoms, 256 k-points, spin-polarised, 7 steps) on 16 vCPUs (AMD EPYC), summing to 1.9 min.", "r²SCAN single point with band energies (3 atoms, 6,400 k-points, bands at 544 k-points, spin-polarised): 12 s on 16 vCPUs (AMD EPYC).", "r²SCAN single point with density of states (3 atoms, 3,888 k-points, spin-polarised): 27 s on 4 vCPUs (AMD EPYC).", "r²SCAN+SOC single point with density of states (3 atoms, 3,888 k-points): 15 s on 16 vCPUs (AMD EPYC).", "Together these used 71 vCPU-minutes."]}}